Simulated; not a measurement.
{"formula": "C18H10Cl2N2O4", "space_group": "P2_1/c", "property": "Bader charges", "method": {"name": "r²SCAN+rVV10, with Bader's analysis of the density", "program": "our DFT code", "known_error": "In our tests on over 100 crystals, our DFT code's and VASP's mean charges of an element differed by 0.01 e in the median, and by about 0.3 e at most, in perchlorates, where our DFT code's match a calculation with all the electrons."}, "notes": ["Sites are numbered by element in the order of the structure's list, and are given only where an element's atoms differ by 0.05 e or more.", "A Bader charge is not an oxidation state: in a salt it's usually smaller, and in an alloy it also counts how the atoms share the space.", "Our own script averages the atoms' charges, and gives any maximum of the density on a bond between two like atoms of a non-metal or metalloid to those atoms."], "caution": "The crystal's structure or ground state is in some doubt; see the notes after the results.", "values": {"mean_charges_e": {"C": 0.32, "H": 0.2, "O": -1.18, "N": -1.29, "Cl": -0.2}, "charges_of_unlike_sites_e": {"C1": 0.54, "C2": -0.04, "C3": -0.03, "C4": 0.54, "C5": -0.02, "C6": -0.01, "C7": 1.04, "C8": 0.72, "C9": 0.09, "H1": 0.08, "H2": 0.09, "H3": 0.65, "H4": 0.09, "H5": 0.1, "O1": -1.16, "O2": -1.21}, "mean_basin_volumes_Å3": {"C": 9.0, "H": 5.0, "O": 16.9, "N": 14.1, "Cl": 27.0}}, "structure": {"cell": {"a": 12.197, "b": 3.72, "c": 17.51, "beta": 114.03}, "sites": [["C", "4e", 0.0104, 0.1621, 0.4338], ["C", "4e", 0.0149, 0.1682, 0.8626], ["C", "4e", 0.0868, 0.6466, 0.7096], ["C", "4e", 0.1028, 0.5244, 0.0708], ["C", "4e", 0.1972, 0.7105, 0.2147], ["C", "4e", 0.2059, 0.553, 0.147], ["C", "4e", 0.3902, 0.1835, 0.9466], ["C", "4e", 0.4076, 0.0218, 0.0301], ["C", "4e", 0.4874, 0.1446, 0.9205], ["H", "4e", 0.0844, 0.5185, 0.7644], ["H", "4e", 0.1004, 0.0631, 0.8674], ["H", "4e", 0.2447, 0.1872, 0.0176], ["H", "4e", 0.2752, 0.7685, 0.7733], ["H", "4e", 0.2901, 0.0541, 0.6503], ["O", "4e", 0.2958, 0.1589, 0.4067], ["O", "4e", 0.3201, 0.0458, 0.0539], ["N", "4e", 0.1104, 0.1334, 0.5042], ["Cl", "4e", 0.4694, 0.1862, 0.3248]], "relaxed_in": "r²SCAN+rVV10", "starting_structure": "a measured one from the Crystallography Open Database"}, "ground_state": {"method": "r²SCAN+rVV10", "program": "our DFT code", "energy_above_hull_meV_per_atom": 317, "magnetic_order": "none"}, "notes_on_the_results": {"notes": ["The remaining notes are on the crystal's structure and ground state.", "Its volume ends 6% smaller than in the measured structure from which it began. The calculation leaves out thermal and zero-point expansion.", "In our tests on crystals of molecules, so narrow a gap in r²SCAN+rVV10 was typically 25 to 40% narrower than HSE06's, which may itself be too narrow."]}, "run_times": {"this_property": ["Our DFT code, r²SCAN+rVV10 single point with Bader charges (72 atoms, 60 k-points): 67 s on 16 vCPUs (Intel Xeon)."]}}